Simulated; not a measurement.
{"step": "Ru(CH3)Cp(CO)* → RuCp(CO)* + CH3*", "abbreviations": {"Cp": "cyclopentadienyl, C5H5"}, "face": "Ru(0001)", "about": "Part of a network of reactions for the thermal atomic layer deposition of Ru on itself. The slab was cut from the crystal at rev-vdW-DF2's lattice (a = 2.711, c = 4.276 Å), and is 6.4 Å thick, with its lowest 50% of atoms held. In rev-vdW-DF2's tests of this slab with Cl, CO and an adatom, a finer k-mesh than the energies' moved an energy of adsorption by up to 0.01 eV (0.5%), a wider cell (where the site was the same) by 0.01 eV (0.6%), and more held layers by 0.07 eV (3.3%), where the percentages are of those energies' mean size.", "method": "Plane-wave PAW DFT in our DFT code. rev-vdW-DF2 made the structures and vibrations, from starts that learned potentials proposed, and r²SCAN+rVV10, optB88-vdW and RPBE are single points on those structures. optB88-vdW is close kin to rev-vdW-DF2, so their agreement shows little, and RPBE has no dispersion, so it binds large fragments too weakly. A star marks what is adsorbed. Each fragment is alone in its cell on a clean face, where a film that grows is crowded and rough. Energies are electronic, with no zero-point energy unless they say so. The slab is Ru64, with its lowest 32 atoms held, in a cell of 1.02 nm² by 25 Å, with a dipole correction. Its k-mesh is 2×2 shifted for structures and 3×3 shifted for energies, which are extrapolated from a Gaussian smearing of 0.2 eV. Each energy had a search for lower electronic states. rev-vdW-DF2's also tested for a magnet, and the other methods have spin only where it found one. Wavenumbers are with the slab held still, so by the reduced mass the stretch of a bond to one of its atoms is too low, by up to about half where that atom is much the lighter. Reactants and products are each at their lowest found, and apart, from runs that aren't among those timed here. Atoms count as bonded within 1.22 times the sum of their covalent radii plus 0.1 Å, and hollows of different stacking aren't told apart.", "search": "The learned potential PET-MAD began 18 scans and 40 guesses with the bonds half made, and refined the lowest, which it also tried at 24 other places. Another learned potential climbed from 32 copies of the lowest tops. DFT tried 4 of the lowest paths, and a lower one may exist. Moves between sites and conformers are taken to be faster than the step. One calculator jumped between all these structures, which is the likely cause of any warning on its trajectory's energy.", "known_errors": ["Against 15 barriers of small molecules on Ru, Rh, Ir and NiAl, derived from measurements (three are those of functionals that match molecular beams, one of them RPBE), the mean absolute error was 0.41 eV (46% of the mean size) in rev-vdW-DF2, 0.50 (55%) in r²SCAN+rVV10, 0.35 (39%) in optB88-vdW and 0.16 (18%) in RPBE. On average rev-vdW-DF2 put the 7 from the gas 0.56 eV (77%) too low, the 5 splittings on the surface 0.29 eV (31%) too low and the 3 recombinations 0.28 eV (22%) too high. In rev-vdW-DF2, 29 differences between them of over 0.2 eV (0.87 on average) were 58% off, and 86% had the right sign. So rev-vdW-DF2 missed our pass mark (0.2 eV and 25%, with differences under 50% off and 85% right in sign). RPBE met it. Trends between faces are barely tested. No measured case had a halogen, a precursor or a large ligand, or was on Mo or a silicide.", "In all 26 whole reactions that were checked against tabulated enthalpies (of metal halides, carbonyls and RuO₄), all four methods put the way from the gaseous precursor to the film too far uphill, by a mean 1.6 to 1.9 eV a molecule (47% to 57% of the mean size). Their spread doesn't show this error, and how it's shared among the steps is unknown.", "A random 162 steps were searched again on PET-MAD alone, about three times as hard and from another seed. In rev-vdW-DF2 its top was over 0.1 eV lower (about 14% of a typical barrier) in 24, and that much higher in 11. Only 10 of the lower ones were converged saddles that lead to the products, and those were at most 0.5 eV lower.", "As a test of the program alone, VASP made r²SCAN+rVV10 single points on the same structures for 1099 steps of smaller fragments without spin. Its barriers differed from our DFT code's by a mean 0.004 eV (0.6% of their mean size), and by at most 0.03."], "outcome": "The top is a saddle that was converged on DFT's forces, with a negative curvature along its mode. DFT relaxations from its two sides gave the structures before and after it. Those could stop at 0.05 eV/Å, so either may be a shelf and no true minimum.", "top_above_the_reactants_eV": {"r²SCAN+rVV10": 0.07, "RPBE": -0.02}, "reaction_energy_eV": {"r²SCAN+rVV10": -0.82, "optB88-vdW": -0.75, "RPBE": -0.84, "signs": "agree"}, "rates": {"about": "By transition-state theory, at kT/h over the highest in free energy of the top and the two sides, with no tunnelling, diffusion or count of equivalent paths. Where two fragments meet, a constant is per site, and is to be multiplied by both coverages. The adsorbate's atoms vibrate harmonically on a rigid slab, with imaginary modes and those under 50 cm⁻¹ raised to that, which understates the entropy of what is loosely bound.", "°C": [200, 300, 400], "forward": {"rev-vdW-DF2_zero_point_change_to_the_top_eV": -0.04, "rev-vdW-DF2_prefactor_over_the_top_at_300_°C_per_s": "9.0e+12", "log10_rate_constant_per_s": {"rev-vdW-DF2": [12.8, 12.8, 12.9], "r²SCAN+rVV10": [12.6, 12.7, 12.7], "optB88-vdW": [12.8, 12.9, 12.9], "RPBE": [13.0, 13.1, 13.1], "range": [0.4, 0.4, 0.4], "range_without_RPBE": [0.2, 0.2, 0.2]}}, "backward": {"rev-vdW-DF2_zero_point_change_to_the_top_eV": -0.01, "rev-vdW-DF2_prefactor_over_the_top_at_300_°C_per_s": "2.7e+12", "log10_rate_constant_per_s": {"rev-vdW-DF2": [3.6, 5.1, 6.2], "r²SCAN+rVV10": [3.1, 4.7, 5.8], "optB88-vdW": [4.1, 5.5, 6.5], "RPBE": [3.2, 4.9, 6.1], "range": [1.0, 0.8, 0.7], "range_without_RPBE": [1.0, 0.8, 0.7]}}}, "in_rev-vdW-DF2": {"apart": {"Ru(CH3)Cp(CO)*": "Ru to 3 Ru; C to 1 Ru; H to 1 Ru; C to 2 Ru; O to 1 Ru", "RuCp(CO)*": "Ru to 3 Ru; C to 3 Ru; O to 1 Ru", "CH3*": "C to 3 Ru"}, "along_the_path": {"before": {"eV_against_the_top_on_the_structures_mesh": -0.01, "parting_Ru1–C2_Å": 2.4, "bonded": "Ru to 3 Ru; C to 2 Ru; H to 1 Ru; C to 1 Ru"}, "top": {"eV_against_the_top_on_the_structures_mesh": 0.0, "parting_Ru1–C2_Å": 2.56, "bonded": "Ru to 3 Ru; C to 2 Ru; H to 1 Ru; C to 1 Ru"}, "after": {"eV_against_the_top_on_the_structures_mesh": -0.49, "parting_Ru1–C2_Å": 4.36, "bonded": "Ru to 3 Ru; C to 3 Ru; C to 1 Ru"}}, "at_the_top": {"bonds_to_the_slab_Å": {"Ru1–Ru(s)": [2.67, 2.7, 2.73], "C2–Ru(s)": [2.15, 2.32], "H5–Ru(s)": [1.91], "C16–Ru(s)": [1.99]}, "own_bonds_Å": {"Ru1–H4": 1.9, "C2–H4": 1.16, "C2–H5": 1.17, "Ru1–C6": 2.23, "Ru1–C8": 2.26, "C6–C8": 1.43, "Ru1–C10": 2.23, "C8–C10": 1.43, "Ru1–C12": 2.21, "C10–C12": 1.44, "Ru1–C14": 2.21, "C6–C14": 1.43, "C12–C14": 1.43, "Ru1–C16": 2.1, "C16–O17": 1.19}, "bader_charge_e": -0.32, "bader_charges_e": {"Ru1": 0.49, "C2": -0.38, "C6": -0.1, "C8": -0.09, "C10": -0.09, "C12": -0.09, "C14": -0.08, "C16": 0.69, "O17": -1.13}, "work_function_eV": {"clean": 5.3, "with_it": 4.14}, "d_band_centre_of_the_bonded_atoms_when_clean_eV": -1.46, "largest_move_of_a_slab_atom_Å": 0.16, "wavenumbers_cm-1": "119i 46 51 61 70 119 134 146 220 261 319 345 350 365 396 425 440 471 559 562 596 750 797 805 808 816 837 891 892 980 993 1038 1039 1099 1163 1239 1311 1337 1339 1394 1403 1418 1729 2261 2305 2768 3104 3120 3133 3142 3153", "structure_Å": "Ru1 0.00 0.00 2.26; C2 -2.50 0.25 1.77; H3 -3.33 -0.40 2.17; H4 -1.82 0.33 2.71; H5 -2.89 1.34 1.88; C6 1.76 -1.05 3.14; H7 2.66 -1.34 2.60; C8 0.61 -1.87 3.37; H9 0.46 -2.88 3.00; C10 -0.30 -1.12 4.17; H11 -1.28 -1.46 4.50; C12 0.29 0.16 4.45; H13 -0.16 0.97 5.03; C14 1.57 0.20 3.81; H15 2.26 1.04 3.82; C16 0.11 2.09 2.10; O17 0.26 2.94 2.92; Ru(s) 1.25 -0.65 -0.01; Ru(s) -0.09 1.73 0.16; Ru(s) -1.48 -0.63 0.10; Ru(s) -2.84 1.70 0.00"}}, "run_times": ["a search for a fragment's poses with the learned potential PET-MAD (81 atoms): 737 s on 16 vCPUs (AMD EPYC).", "a search for a step's saddles with the learned potential PET-MAD (81 atoms): 995 s on 16 vCPUs (AMD EPYC).", "rev-vdW-DF2 search for a saddle and its ends in our DFT code, with the learned potential PET-MAD choosing the steps, 2 runs (81 atoms): 631 to 1,152 s each on 16 vCPUs (AMD EPYC).", "rev-vdW-DF2 relaxation of a slab in our DFT code (64 atoms): 29 s on 16 vCPUs (AMD EPYC).", "rev-vdW-DF2 single point on a slab in our DFT code, with a search for lower electronic states, 3 runs (64 to 81 atoms): 18 to 319 s each on 16 vCPUs (AMD EPYC).", "r²SCAN+rVV10 single point on a slab in our DFT code, with a search for lower electronic states, 2 runs (64 to 81 atoms): 115 to 174 s each on 16 vCPUs (AMD EPYC).", "optB88-vdW single point on a slab in our DFT code, with a search for lower electronic states, 2 runs (64 to 81 atoms): 35 to 59 s each on 16 vCPUs (AMD EPYC).", "RPBE single point on a slab in our DFT code, with a search for lower electronic states, 2 runs (64 to 81 atoms): 31 to 50 s each on 16 vCPUs (AMD EPYC).", "searches for saddles and their ends with a learned potential, and not DFT (81 atoms): 8 s on one shared H100.", "rev-vdW-DF2 force constants of an adsorbate by finite differences in our DFT code, 3 runs (81 atoms): 505 to 1,064 s each on 16 vCPUs (AMD EPYC, Intel Xeon)."]}